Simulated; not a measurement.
{"formula": "Ta5FeRu4", "space_group": "P4/mmm", "property": "electric field gradients and quadrupole couplings", "method": {"name": "r²SCAN", "program": "dft", "known_error": "In our tests on 74 crystals, none a known magnet or with a U, 83 quadrupole couplings lay typically 10% from the measured ones, but small ones can be far off, and in four salts with nearly degenerate d orbitals Fe's Mössbauer splittings were mostly 1.6 to 3 times too large."}, "notes": ["The gradients are for atoms at rest. Vzz is the tensor's principal value of largest size. A coupling is the size of eQVzz/h, for the isotope's tabulated quadrupole moment Q (Stone, IAEA, INDC(NDS)-0833, 2021). A site's number counts its element's sites in the structure's order.", "Spin–orbit coupling is left out, which can move the gradients at and beside Ta. In our tests it moved some heavy elements' by next to nothing, and Bi's in Bi₂Se₃ by over half.", "The gradients are those of the magnetic state, whose order, uneven filling of the orbitals or slight distortion can give a site a gradient or an asymmetry that the structure's symmetry forbids. Where it makes a site's atoms differ, the largest is given. An NQR line leaves out the hyperfine field of that order, which would split it.", "The remaining notes are on the crystal's structure and ground state.", "r²SCAN puts the magnetic metals Cr, Fe and Co too low in energy beside many of their compounds, so one that has been made can seem unstable, most of all where that element is among its competing phases.", "r²SCAN can give a metal moments that are too large, or that the real one lacks, and can choose the wrong order."], "caution": "Some of these results are doubtful; see the notes after them.", "structure": {"cell": {"a": 3.074, "c": 16.428}, "sites": [["Ta", "1a", 0, 0, 0], ["Ta", "2g", 0, 0, 0.2052], ["Ta", "2g", 0, 0, 0.4075], ["Fe", "1d", 0.5, 0.5, 0.5], ["Ru", "2h", 0.5, 0.5, 0.1119], ["Ru", "2h", 0.5, 0.5, 0.3044]], "relaxed_in": "r²SCAN", "starting_structure": "a calculated one from the Alexandria database"}, "values": {"sites": {"Ta1": {"Vzz_1e21_V_per_m2": -1.14, "asymmetry": 0.0, "isotope": "181Ta", "quadrupole_coupling_size_MHz": 87.6, "highest_NQR_line_MHz": 18.8}, "Ta2": {"Vzz_1e21_V_per_m2": 5.31, "asymmetry": 0.0, "isotope": "181Ta", "quadrupole_coupling_size_MHz": 407, "highest_NQR_line_MHz": 87.2}, "Ta3": {"Vzz_1e21_V_per_m2": -0.29, "asymmetry": 0.0, "isotope": "181Ta", "quadrupole_coupling_size_MHz": 22.3, "highest_NQR_line_MHz": 4.78}, "Fe": {"Vzz_1e21_V_per_m2": 3.59, "asymmetry": 0.0}, "Ru1": {"Vzz_1e21_V_per_m2": -2.13, "asymmetry": 0.0, "Vzz_axis": "along c", "isotope": "101Ru", "quadrupole_coupling_size_MHz": 23.7, "highest_NQR_line_MHz": 7.12}, "Ru2": {"Vzz_1e21_V_per_m2": -0.51, "asymmetry": 0.0, "Vzz_axis": "along c", "isotope": "101Ru", "quadrupole_coupling_size_MHz": 5.73, "highest_NQR_line_MHz": 1.72}}}, "ground_state": {"method": "r²SCAN", "program": "dft", "energy_above_hull_meV_per_atom": 49, "magnetic_order": "ferromagnetic"}, "notes_on_the_results": {"notes": ["At Ru2, a coarser mesh of k-points changes the gradient by 6%.", "By Löwdin's projections, Ru1's d orbitals hold 7.33 electrons, and dxy + dx²−y² − (dxz + dyz)/2 − dz² is −0.07, with z along the axis of Vzz; Ru2's d orbitals hold 7.33 electrons, and dxy + dx²−y² − (dxz + dyz)/2 − dz² is +0.02, with z along the axis of Vzz. These counts move charge from anions to cations, so they compare only between sites with like neighbours, and to about 0.03 electron. A positive imbalance makes Vzz more positive, but uneven p orbitals, which aren't counted, often outweigh it.", "At Ta1, Ta2, Ta3 and Fe, a coarser mesh of k-points may change the gradient by up to a quarter, or by 0.04 × 10²¹ V/m² where it is small."]}, "run_times": {"this_property": ["r²SCAN single point with electric field gradients, 2 runs (10 atoms, spin-polarised): 52 s (1,350 k-points) and 88 s (2,646 k-points) on 16 vCPUs (AMD EPYC).", "r²SCAN single point (10 atoms, 1,024 k-points, spin-polarised): 53 s on 16 vCPUs (AMD EPYC).", "Together these used 51 vCPU-minutes."]}}